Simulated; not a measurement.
{"reaction": "ZnMe(OEt) → ZnMe(OH) + C2H4", "what": "Loss of an alkene from OEt in ethoxo(methyl)zinc, in the gas", "ligands": {"Me": "methyl", "OEt": "ethoxo", "OH": "hydroxo"}, "about": "Each species is calculated as one uncharged molecule in vacuum, in its lowest form found, whatever its form in a real solid, liquid or vapour. Molecules are chosen to fill series, and some have never been made.", "series": ["Loss of an alkene from X in ZnMeX, in the gas", "Loss of an alkene from OEt in Zn(OEt)Z, in the gas"], "method": {"program": "The DFT code, in Gaussian basis sets, with all electrons and scalar relativity (X2C).", "structures": "Shapes, conformers and spins were searched with the learned potential OrbMol-v2. The lowest few of each spin were then relaxed in PBE0-D3(BJ), which also gave the harmonic vibrations. That used x2c-TZVPPall on C and H, and the energies' basis on other atoms.", "energies": "Single points on those structures, each with a search for lower electronic states, in x2c-TZVPPall (quadruple zeta from K on) with added diffuse functions, and with no counterpoise correction. Open shells are unrestricted, and so is a singlet where that lowers it. Each species has the spin that is lowest in ωB97M-V, which is the main method. ωB97M(2) is a double hybrid.", "CCSD(T)": "On restricted Hartree–Fock orbitals, in x2c-TZVPPall, plus MP2's change on going to x2c-QZVPPall with added diffuse functions. Hf to Hg instead have cc-pwCVTZ-PP and cc-pwCVQZ-PP, with core potentials. The valence is correlated, with any shells just under it, and the rest is frozen. It isn't extrapolated to a complete basis.", "thermal_terms": "An ideal gas at 1 bar, of rigid rotors with PBE0-D3(BJ)'s unscaled harmonic vibrations. The entropy of modes under about 100 cm⁻¹ is damped by Grimme's formula. Only one conformer counts, so entropies and free energies of floppy molecules are rough. All the methods share these terms, and the spin–orbit shift.", "charges_and_bond_orders": "Intrinsic charges and spin populations come from the DFT code's own form of intrinsic atomic orbitals, and bond orders are Wiberg–Mayer indices in similar orbitals.", "spin_orbit_coupling": "Only degenerate radicals' first-order lowering is counted, from their PBE0 orbitals, or for a free atom from the DFT code's built-in PBE atom."}, "check_against_measurements": "This kind of step is unchecked, as the check had no such case. On 16 measured enthalpies of reductive elimination (of H2, CH4, SiH4 or a halogen, mostly from groups 13 and 14), ωB97M-V is off by a mean of 11 kJ/mol (3.7%), and passes the marks that were set beforehand.", "check_of_the_search": "Of 139 random reactions that were searched again, with 2.5 times the effort and other random starts, 0 of 263 species and 2 of 32 saddles came out over 4 kJ/mol lower. The largest fall in a barrier was 41 kJ/mol (13%). The reaction enthalpies moved by a mean of 0.1 kJ/mol (0.04%). That leaves out 1 whose repeat hadn't ended.", "products_less_reactants": {"enthalpy_at_298_K_kJ_per_mol": {"ωB97M-V": 47.6, "PBE0-D3(BJ)": 61.4, "r²SCAN-D4": 56.3, "ωB97M(2)": 49.7, "CCSD(T)": 45.8}, "agreement": "The 5 values agree on its sign. They span 16 kJ/mol, or 33% of ωB97M-V's.", "its_parts_kJ_per_mol": {"ωB97M-V electronic energy": 59.3, "spin–orbit shift": 0.0, "PBE0-D3(BJ) zero-point energy": -15.4, "heating to 298 K": 3.7}, "PBE0-D3(BJ)_entropy_at_298_K_J_per_mol_K": 152, "ωB97M-V_Gibbs_energy_at_1_bar_kJ_per_mol": {"298 K": 2, "500 K": -31, "700 K": -64}, "D3(BJ)_dispersion's_part_of_PBE0's_value_kJ_per_mol": 7.1}, "barrier": {"path": "One step, in the reactant's spin, in which a hydrogen moves from the alkyl group's second carbon to the ligand's donor atom, whose bond to that group breaks. No other mechanism was searched, and one may be faster.", "search": "It's the lowest found in 24 tries with the learned potential OrbMol-v2, refined in PBE0-D3(BJ). Only the potential's own saddle, which lies close by, was followed downhill to both sides.", "check_against_measurements": "This kind of step is unchecked, as the check had no such case. A check on 9 measured activation energies (of β-hydride elimination from alkyls of B, Al and Ga, and of the decay of SiH4, Si2H6 and GeH4) missed its marks, as only 5 gave a saddle in PBE0. With ωB97M-V added for such saddles, 9 of the same cases give one, and ωB97M-V is off by a mean of 10 kJ/mol (6.3%), and most on Si2H6, whose saddle lies under its products. Its changes between like molecules are 83% off, and too few are clear for a verdict.", "from_the_separate_reactants_to_the_saddle_without_tunnelling": {"enthalpy_at_298_K_kJ_per_mol": {"ωB97M-V": 251.5, "PBE0-D3(BJ)": 245.9, "r²SCAN-D4": 238.3, "ωB97M(2)": 253.3, "CCSD(T)": 254.0}, "agreement": "The 5 values agree on its sign. They span 16 kJ/mol, or 6% of ωB97M-V's.", "its_parts_kJ_per_mol": {"ωB97M-V electronic energy": 271.5, "spin–orbit shift": 0.0, "PBE0-D3(BJ) zero-point energy": -20.3, "heating to 298 K": 0.3}, "PBE0-D3(BJ)_entropy_at_298_K_J_per_mol_K": 6, "ωB97M-V_Gibbs_energy_at_1_bar_kJ_per_mol": {"298 K": 250, "500 K": 248, "700 K": 246}, "D3(BJ)_dispersion's_part_of_PBE0's_value_kJ_per_mol": 0.9}, "saddle_in_PBE0-D3(BJ)": {"imaginary_wavenumber_cm⁻¹": 1515, "breaking": [{"bond": "C–H", "length_Å": 1.568, "order": 0.34}, {"bond": "O–C", "length_Å": 1.672, "order": 0.63}], "forming": [{"bond": "O–H", "length_Å": 1.133, "order": 0.48}], "moving_hydrogen's_intrinsic_charge_e": 0.33, "centre's_intrinsic_charge_e": 1.24, "atoms_Å": "Zn 0.000 0.000 0.000; C -0.037 0.973 -1.643; H -0.998 1.472 -1.769; H 0.749 1.731 -1.654; H 0.119 0.302 -2.490; C 0.540 -2.705 2.967; C 1.194 -1.483 2.609; O 0.030 -0.948 1.535; H 0.960 -3.632 2.596; H -0.336 -1.955 1.904; H 0.074 -2.762 3.944; H 2.091 -1.529 1.996; H 1.216 -0.667 3.325"}}, "rates": {"method": "Transition-state theory for this one path, with no tunnelling or recrossing. It's capped where the step or its reverse would outrun the collisions of hard spheres 5 Å across. It's the forward rate alone, in the high-pressure limit, so a small molecule at a reactor's pressure can be far slower, and a surface far faster. The rates aren't checked against measurements, and an error of 10 kJ/mol changes one 8-fold at 300 °C. The methods share their entropies, whose error can be tenfold too, and isn't in the spread.", "200 °C": {"log10_of_the_rate_per_s": {"ωB97M-V": -14.4, "PBE0-D3(BJ)": -13.8, "r²SCAN-D4": -13.0, "ωB97M(2)": -14.6, "CCSD(T)": -14.7}, "spread_across_methods_in_powers_of_ten": 1.7, "in_ωB97M-V": {"set_by": "the saddle", "ΔH_kJ_per_mol": 252, "log10_of_the_prefactor_of_exp(−ΔH/RT)_per_s": 13.4}}, "300 °C": {"log10_of_the_rate_per_s": {"ωB97M-V": -9.5, "PBE0-D3(BJ)": -9.0, "r²SCAN-D4": -8.3, "ωB97M(2)": -9.6, "CCSD(T)": -9.7}, "spread_across_methods_in_powers_of_ten": 1.4, "in_ωB97M-V": {"set_by": "the saddle", "ΔH_kJ_per_mol": 253, "log10_of_the_prefactor_of_exp(−ΔH/RT)_per_s": 13.6}}, "400 °C": {"log10_of_the_rate_per_s": {"ωB97M-V": -6.0, "PBE0-D3(BJ)": -5.5, "r²SCAN-D4": -5.0, "ωB97M(2)": -6.1, "CCSD(T)": -6.2}, "spread_across_methods_in_powers_of_ten": 1.2, "in_ωB97M-V": {"set_by": "the saddle", "ΔH_kJ_per_mol": 253, "log10_of_the_prefactor_of_exp(−ΔH/RT)_per_s": 13.7}}}, "species": [{"species": "ZnMe(OEt)", "name": "ethoxo(methyl)zinc", "formula": "C3H8OZn", "spin": "singlet", "starts_relaxed": {"by the learned potential": 32, "by DFT, until clearly higher": 2}, "in_PBE0-D3(BJ)": {"bonds_to_the_centre": [{"ligand": "Me", "count": 1, "distances_Å": {"Zn–C": 1.904}, "bond_order": 0.67, "relaxed_force_constant_N_per_m": 246, "ligand's_intrinsic_charge_e": -0.52}, {"ligand": "OEt", "count": 1, "distances_Å": {"Zn–O": 1.768}, "bond_order": 0.4, "relaxed_force_constant_N_per_m": 337, "ligand's_intrinsic_charge_e": -0.76}], "angles_degrees": {"C–Zn–O": [175]}, "centre's_charge_e": {"intrinsic": 1.28, "Bader": 0.99}, "dipole_moment_D": 1.47, "highest_filled_level_eV": -7.06, "orbital_gap_eV": 6.63, "zero_point_energy_kJ_per_mol": 276.1, "entropy_at_298_K_J_per_mol_K": 375, "strongest_harmonic_infrared_bands_[cm⁻¹,km/mol]": [[656, 53], [719, 63], [1181, 202], [2984, 104], [3109, 44]], "atoms_Å": "Zn 0.000 0.000 0.000; C -1.569 -1.077 -0.049; H -1.333 -2.114 0.195; H -2.303 -0.715 0.673; H -2.025 -1.053 -1.041; C 0.490 2.860 0.996; C 1.719 2.214 0.389; O 1.529 0.887 -0.004; H 0.164 2.310 1.884; H 0.685 3.892 1.296; H -0.334 2.876 0.275; H 2.540 2.252 1.118; H 2.044 2.806 -0.478"}}, {"species": "ZnMe(OH)", "name": "hydroxo(methyl)zinc", "formula": "CH4OZn", "spin": "singlet", "starts_relaxed": {"by the learned potential": 32, "by DFT, until clearly higher": 3}, "in_PBE0-D3(BJ)": {"bonds_to_the_centre": [{"ligand": "Me", "count": 1, "distances_Å": {"Zn–C": 1.905}, "bond_order": 0.67, "relaxed_force_constant_N_per_m": 245, "ligand's_intrinsic_charge_e": -0.52}, {"ligand": "OH", "count": 1, "distances_Å": {"Zn–O": 1.769}, "bond_order": 0.43, "relaxed_force_constant_N_per_m": 351, "ligand's_intrinsic_charge_e": -0.76}], "angles_degrees": {"C–Zn–O": [176]}, "centre's_charge_e": {"intrinsic": 1.28, "Bader": 0.99}, "dipole_moment_D": 1.83, "highest_filled_level_eV": -8.07, "orbital_gap_eV": 7.42, "zero_point_energy_kJ_per_mol": 126.5, "entropy_at_298_K_J_per_mol_K": 308, "strongest_harmonic_infrared_bands_[cm⁻¹,km/mol]": [[691, 77], [713, 67], [722, 29], [756, 56], [3934, 48]], "atoms_Å": "Zn 0.000 0.000 0.000; C 0.301 -1.876 -0.137; H -0.290 -2.297 -0.952; H 0.019 -2.383 0.787; H 1.354 -2.084 -0.336; O -0.361 1.731 0.031; H 0.122 2.260 0.665"}}, {"species": "C2H4", "name": "ethylene", "formula": "C2H4", "smiles": "C=C", "spin": "singlet"}], "run_times": ["search over shapes, conformers and spins, with the learned potential OrbMol-v2, 3 runs (6 to 13 atoms): 14 to 37 s each on 4 vCPUs (AMD EPYC, Intel Xeon).", "PBE0-D3(BJ) relaxations and vibrations, in the DFT code, 3 runs (6 to 13 atoms): 10 to 152 s each on 4 vCPUs (AMD EPYC).", "single points in four functionals, with PBE0's charges and bond orders, in the DFT code, 4 runs (6 to 13 atoms): 17 to 108 s each on 4 vCPUs (AMD EPYC).", "CCSD(T) in a triple-zeta basis, and MP2 in a quadruple-zeta one, in the DFT code, 2 runs (13 atoms): 74 to 75 s each on 16 vCPUs (AMD EPYC).", "CCSD(T) in a triple-zeta basis, and MP2 in a quadruple-zeta one, in the DFT code (7 atoms): 13 s on 8 vCPUs (AMD EPYC).", "CCSD(T) in a triple-zeta basis, and MP2 in a quadruple-zeta one, in the DFT code (6 atoms): 5 s on 4 vCPUs (AMD EPYC).", "search for the saddle point, with the learned potential OrbMol-v2 (13 atoms): 151 s on 4 vCPUs (AMD EPYC).", "PBE0-D3(BJ) saddle search and vibrations, in the DFT code (13 atoms): 96 s on 4 vCPUs (AMD EPYC)."]}